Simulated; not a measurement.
{"formula": "SrTi(PO4)2", "space_group": "C2/c", "property": "electric field gradients and quadrupole couplings", "method": {"name": "r²SCAN", "program": "dft", "known_error": "In our tests on 74 crystals, 83 quadrupole couplings of various elements lay typically 10% from the measured ones, and within 25% four times in five, though small ones can be far off."}, "notes": ["The gradients are for atoms at rest. Vzz is the tensor's principal value of largest size. A coupling is the size of eQVzz/h, for the isotope's tabulated quadrupole moment Q (Stone, IAEA, INDC(NDS)-0833, 2021). A site's number counts its element's sites in the structure's order.", "The remaining notes are on the crystal's structure and ground state.", "In a wide-gap oxide of Ti, V, Nb, Ta, Mo or W, the gap in r²SCAN is typically 0 to 15% below the measured edge of absorption, by our tests."], "values": {"sites": {"Sr": {"Vzz_1e21_V_per_m2": -3.41, "asymmetry": 0.59, "isotope": "87Sr", "quadrupole_coupling_size_MHz": 25.1, "highest_NQR_line_MHz": 4.07}, "Ti": {"Vzz_1e21_V_per_m2": -5.12, "asymmetry": 0.09, "Vzz_axis": "towards a neighbouring O", "isotope": "49Ti", "quadrupole_coupling_size_MHz": 30.6, "highest_NQR_line_MHz": 6.54}, "P": {"Vzz_1e21_V_per_m2": -2.73, "asymmetry": 0.21}, "O1": {"Vzz_1e21_V_per_m2": 7.5, "asymmetry": 0.2, "isotope": "17O", "quadrupole_coupling_size_MHz": 4.64, "highest_NQR_line_MHz": 1.38}, "O2": {"Vzz_1e21_V_per_m2": 8.78, "asymmetry": 0.35, "isotope": "17O", "quadrupole_coupling_size_MHz": 5.43, "highest_NQR_line_MHz": 1.59}, "O3": {"Vzz_1e21_V_per_m2": 8.96, "asymmetry": 0.19, "isotope": "17O", "quadrupole_coupling_size_MHz": 5.55, "highest_NQR_line_MHz": 1.65}, "O4": {"Vzz_1e21_V_per_m2": 9.1, "asymmetry": 0.1, "isotope": "17O", "quadrupole_coupling_size_MHz": 5.63, "highest_NQR_line_MHz": 1.69}}}, "structure": {"cell": {"a": 16.503, "b": 5.185, "c": 8.155, "beta": 116.66}, "sites": [["Sr", "4e", 0, 0.6837, 0.25], ["Ti", "4c", 0.25, 0.25, 0], ["P", "8f", 0.1422, 0.2375, 0.2559], ["O", "8f", 0.0482, 0.2826, 0.1037], ["O", "8f", 0.1455, 0.0227, 0.8525], ["O", "8f", 0.1654, 0.4591, 0.3986], ["O", "8f", 0.2164, 0.2307, 0.1916]], "relaxed_in": "r²SCAN", "starting_structure": "a measured one from the Crystallography Open Database"}, "ground_state": {"method": "r²SCAN", "program": "dft", "energy_above_hull_meV_per_atom": 0, "magnetic_order": "none"}, "run_times": {"this_property": ["r²SCAN single point with electric field gradients (24 atoms, 135 k-points): 8 s on 16 vCPUs (Intel Xeon)."]}}